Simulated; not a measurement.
{"subject": "Diffusion of one Cu adatom on one layer of pseudomorphic Ni on Co(0001)", "series": ["Adatoms on one layer of pseudomorphic Ni on Co(0001), in which the adatom changes", "Cu adatoms on Co(0001), with a pseudomorphic cap beneath them, in which the cap changes"], "substrate": "The cell has Co₄₈Ni₁₆ and one adatom, in 10.06 × 10.06 Å at 60°, and is 22.0 Å high. It was cut from the hcp crystal (a = 2.516 Å in RPBE, and r²SCAN+rVV10's c/a of 1.626), with close-packed rows along x, and its lowest 32 atoms are held. The added element's arrangement is a chosen model, begun on the sites that continue the metal's own stacking, and wasn't compared with others, such as mixed, clustered or misfitted ones. In RPBE the slab's moments of over 0.3 μB are all parallel. The clean slab was relaxed in each semilocal method, also from one random shake, which found nothing lower by over 0.02 eV. No other reconstruction was tried, whatever the real face does.", "method": {"RPBE": "Plane-wave PAW in the DFT code, with a cutoff of 420 eV (the middle of a smooth one), 3 × 3 k-points centred on Γ, Gaussian smearing of 0.15 eV extrapolated to zero, and a dipole correction. Spin is collinear, with a free moment. Each site and saddle is converged to 0.03 eV/Å on DFT's own forces, and each saddle's DFT curvature along its path is negative or nearly zero, unless a doubt says otherwise. Forces had an SCF tolerance of 1e-6 eV an atom, which is looser than the default. Each energy had the default, and the program's search for lower electronic states. In a magnetic slab that search keeps the order of the slab's moments.", "r²SCAN+rVV10": "Converged in the same way at its own lattice constant (-2.1%), with a cutoff of 510 eV. Its points began at RPBE's, and it had no search of its own for other sites or paths.", "search": "The learned potential PET-OMat-S v1.0.0, corrected to this case's 9 RPBE points, proposed the structures. From 6 unlike places it found 2 sites and traced 1 path between sites, and 4 exchanges with one surface atom, of which DFT followed the lowest if it came within about 0.6 eV of the hops. Every energy here is DFT's, but which sites a saddle joins, and the stability of each point in other directions, rest on that corrected potential. An exchange that DFT didn't follow can still end far below the adatom's lowest site.", "left_out": "The energies have no zero-point or thermal part, and no spin–orbit coupling. The cell is neutral, and the surface has no defects but those named."}, "known_errors": ["No measurement on a strained, capped, alloyed or partly covered metal was compared. Against 87 measured barriers on flat faces, mostly of metals, r²SCAN+rVV10's median error is 26% (0.08 eV), more often too high than too low, which misses our mark of 20%. Between cases that share an adatom or a substrate and differ by over 0.1 eV, it has the right order in 169 of 186 pairs, with a mean error of 47% of the mean difference. The measurements have errors too, and those of different laboratories sometimes differ severalfold. On the 67 that all three have, the median errors are 25% in r²SCAN+rVV10, 26% in PBEsol and 19% in RPBE.", "Against 26 measured adsorption energies of metal atoms, nearly all on metals, r²SCAN+rVV10's median error is 26% (0.53 eV; always guessing the measured median gives 15%), and it binds too strongly in 21. That misses our mark of 10%.", "A harder search from other starts, begun on another potential, was made for 24 random cases of this sort. It changed none of 31 barriers by over 0.03 eV, and 2 more had a value in only one of the searches. Rearranged structures are only met by chance, and it met one over 0.1 eV below the usual search's lowest in 1 of those cases. In one its lowest site was 1.6 eV (20%) higher.", "In 15 random cases on flat metals, two more layers with a finer k-mesh and more vacuum changed barriers by a mean of 0.01 eV (2% of their mean size) and at most 0.03 eV, and adsorption energies by a mean of 0.04 eV (1% or less of their mean size) and at most 0.14 eV. In 1 case the larger cell gave no barrier. In one more the two cells' lowest sites were unlike structures, 2.8 eV apart.", "In 11 random cases on flat metals, a wider cell changed barriers by a mean of 0.01 eV (3% of their mean size) and at most 0.07 eV, and adsorption energies by a mean of 0.04 eV (1% of their mean size) and at most 0.11 eV. In one more the two cells' lowest sites were unlike structures, 1.1 eV apart."], "meanings": "An adsorption energy is from the clean slab and the free atom, and is negative where the atom binds. A barrier for hopping is the highest saddle on the lowest route that was found from the adatom's lowest site to a copy of it, less that site's energy. A structure counts as rearranged, and not as a site, if an atom of the slab has left its place, or if the adatom lies over 2 Å below where it would touch the slab from above (by covalent radii).", "energies_eV": {"barrier for hopping, in the easiest direction": {"RPBE": 0.057, "r²SCAN+rVV10": 0.061}, "adsorption energy": {"RPBE": -2.48, "r²SCAN+rVV10": -3.245}}, "rates_per_second": {"about": "At 25, 100, 250 and 400 °C, for crossing one copy of that saddle from the site that its barrier counts from, by transition-state theory with no tunnelling or recrossing. Every method takes RPBE's prefactors, which treat the adatom alone, on a held slab, as a quantum harmonic oscillator. The prefactors haven't been checked against measurements, and an error of 0.1 eV in a barrier changes a rate 49-fold at 25 °C and 5.6-fold at 400 °C.", "hopping, in the easiest direction": {"prefactor": "1.6e12, 1.6e12, 1.6e12, 1.6e12 (from vibrations of 2.2, 2.2 and 5.3 THz at the site, and 2.9 and 5.3 THz across the saddle)", "RPBE": "1.8e11, 2.7e11, 4.6e11, 6.0e11", "r²SCAN+rVV10": "1.5e11, 2.4e11, 4.2e11, 5.6e11"}}, "routes_in_RPBE": {"barrier for hopping, in the easiest direction": "Routes of this height span the whole plane. On the corrected potential one of them has 2 moves, of 1.5 and 1.4 Å, and advances by (1.3, -2.2) Å."}, "sites_and_saddles_in_RPBE": {"lowest site": {"place": "an fcc hollow (above no atom of the second layer)", "nearest_neighbours_A": "3 Ni at 2.43", "height_over_the_clean_slab's_outermost_atom_A": 1.93, "most_displaced_atom_of_the_slab": "Ni, by 0.02 Å", "adatom's_Bader_charge_e": 0.04, "adatom's_Hirshfeld_moment_muB_along_the_top_layer's": 0.02, "change_in_the_work_function_eV": -0.33, "atoms_around_the_adatom_A": "Cu 0.00 0.00 0.00; Ni 1.27 0.73 -1.93; Ni -1.27 0.73 -1.93; Ni 0.00 -1.47 -1.93; Ni 0.00 2.89 -1.91; Ni -2.51 -1.45 -1.91; Ni 2.51 -1.45 -1.91"}, "saddle of the hop": {"energy_over_the_lowest_site_eV": 0.057, "place": "a bridge", "nearest_neighbours_A": "2 Ni at 2.36", "height_over_the_clean_slab's_outermost_atom_A": 1.93, "most_displaced_atom_of_the_slab": "Ni, by 0.06 Å", "adatom's_Bader_charge_e": 0.04, "adatom's_Hirshfeld_moment_muB_along_the_top_layer's": 0.02, "change_in_the_work_function_eV": -0.33, "adatom's_rough_share_of_the_motion_along_the_path": 0.99, "atoms_around_the_adatom_A": "Cu 0.00 0.00 0.00; Ni -1.30 -0.01 -1.97; Ni 1.30 -0.01 -1.97; Ni 0.00 2.13 -1.89; Ni 0.00 -2.16 -1.89; Ni -2.52 2.17 -1.93; Ni 2.53 2.17 -1.93; Ni -2.52 -2.20 -1.93; Ni 2.52 -2.20 -1.93; Co 0.00 0.72 -3.97"}, "other site 1": {"energy_over_the_lowest_site_eV": 0.007, "place": "an hcp hollow (above an atom of the second layer)", "nearest_neighbours_A": "3 Ni at 2.43", "height_over_the_clean_slab's_outermost_atom_A": 1.93, "most_displaced_atom_of_the_slab": "Co, by 0.03 Å", "adatom's_Bader_charge_e": 0.04, "adatom's_Hirshfeld_moment_muB_along_the_top_layer's": 0.03, "change_in_the_work_function_eV": -0.33, "atoms_around_the_adatom_A": "Cu 0.00 0.00 0.00; Ni 0.00 1.46 -1.93; Ni -1.27 -0.74 -1.93; Ni 1.27 -0.74 -1.93; Ni -2.51 1.45 -1.91; Ni 2.51 1.45 -1.91; Ni 0.00 -2.90 -1.91; Co 0.00 0.00 -3.96"}}, "clean_surface": {"work_function_eV": {"RPBE": 4.66, "r²SCAN+rVV10": 4.77}, "top_layer's_d_band_centre_from_the_Fermi_level_eV": {"RPBE": {"Ni": -1.55}}, "largest_Hirshfeld_moment_of_an_atom_muB": {"RPBE": 1.78, "r²SCAN+rVV10": 1.88}}, "free_atom": {"moment_muB": {"RPBE": 1.0, "r²SCAN+rVV10": 1.0}}, "run_times": ["r²SCAN+rVV10 relaxation of a bulk metal in the DFT code (2 atoms): 14 s on 8 vCPUs (AMD EPYC).", "r²SCAN+rVV10 relaxation of a clean slab (64 atoms): 320 s on 16 vCPUs (AMD EPYC).", "RPBE relaxation of a bulk metal in the DFT code (2 atoms): 13 s on 8 vCPUs (AMD EPYC).", "RPBE relaxation of a clean slab, 2 runs (64 atoms): 30 to 186 s each on 16 vCPUs (AMD EPYC).", "search for sites and paths on the learned potential PET-OMat-S v1.0.0 (65 atoms): 133 s on 8 vCPUs (AMD EPYC).", "RPBE single points that steer the search in the DFT code, 3 runs (65 atoms): 81 to 235 s each on 16 vCPUs (Intel Xeon).", "search for sites and paths on the learned potential PET-OMat-S v1.0.0, corrected to the DFT points so far, 2 runs (65 atoms): 94 to 106 s each on 8 vCPUs (AMD EPYC, Intel Xeon).", "RPBE points that settle a minimum, and its search for lower states, in the DFT code, 2 runs (65 atoms): 389 to 592 s each on 16 vCPUs (Intel Xeon).", "RPBE points that settle a saddle, and its search for lower states, in the DFT code (65 atoms): 287 s on 16 vCPUs (Intel Xeon).", "RPBE single point of a clean slab, with the search for lower states, in the DFT code (64 atoms): 162 s on 16 vCPUs (AMD EPYC).", "RPBE states of a free atom in the DFT code (1 atoms): 11 s on 8 vCPUs (AMD EPYC).", "RPBE single points for the adatom's vibrations in the DFT code, 2 runs (65 atoms): 228 to 232 s each on 16 vCPUs (AMD EPYC).", "r²SCAN+rVV10 single point of a clean slab, with the search for lower states, in the DFT code (64 atoms): 309 s on 16 vCPUs (AMD EPYC).", "r²SCAN+rVV10 states of a free atom in the DFT code (1 atoms): 30 s on 8 vCPUs (AMD EPYC).", "r²SCAN+rVV10 points that settle a minimum, and its search for lower states, in the DFT code, 2 runs (65 atoms): 288 to 296 s each on 16 vCPUs (AMD EPYC).", "r²SCAN+rVV10 points that settle a saddle, and its search for lower states, in the DFT code (65 atoms): 450 s on 16 vCPUs (AMD EPYC)."]}